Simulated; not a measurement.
{"formula": "Ba4Cu2Si21", "space_group": "Ama2", "property": "electric field gradients and quadrupole couplings", "method": {"name": "r²SCAN", "program": "dft", "known_error": "In our tests on 74 crystals, 83 quadrupole couplings of various elements lay typically 10% from the measured ones, and within 25% four times in five, though small ones can be far off."}, "notes": ["The gradients are for atoms at rest. Vzz is the tensor's principal value of largest size. A coupling is the size of eQVzz/h, for the isotope's tabulated quadrupole moment Q (Stone, IAEA, INDC(NDS)-0833, 2021). A site's number counts its element's sites in the structure's order."], "caution": "Some of these results are doubtful; see the notes after them.", "structure": {"cell": {"a": 10.314, "b": 14.637, "c": 14.65}, "sites": [["Ba", "4a", 0, 0, 0], ["Ba", "4b", 0.25, 0.1142, 0.3607], ["Ba", "4b", 0.25, 0.251, 0.7365], ["Ba", "4b", 0.25, 0.3744, 0.1015], ["Cu", "4a", 0, 0, 0.4853], ["Cu", "4b", 0.25, 0.1244, 0.112], ["Si", "4b", 0.25, 0.0385, 0.8324], ["Si", "4b", 0.25, 0.1531, 0.9545], ["Si", "4b", 0.25, 0.3437, 0.5251], ["Si", "4b", 0.25, 0.3754, 0.3618], ["Si", "4b", 0.25, 0.4673, 0.6431], ["Si", "8c", 0.0567, 0.309, 0.2948], ["Si", "8c", 0.0632, 0.1892, 0.175], ["Si", "8c", 0.0647, 0.2481, 0.5525], ["Si", "8c", 0.0648, 0.4331, 0.7367], ["Si", "8c", 0.0659, 0.0646, 0.735], ["Si", "8c", 0.0661, 0.2486, 0.9213], ["Si", "8c", 0.1282, 0.4035, 0.8914], ["Si", "8c", 0.1298, 0.0935, 0.5806]], "relaxed_in": "r²SCAN", "starting_structure": "a calculated one from the Materials Project"}, "values": {"sites": {"Ba1": {"Vzz_1e21_V_per_m2": -6.7, "asymmetry": 0.12, "isotope": "137Ba", "quadrupole_coupling_size_MHz": 38.2, "highest_NQR_line_MHz": 19.2}, "Ba2": {"Vzz_1e21_V_per_m2": -6.22, "asymmetry": 0.56, "isotope": "137Ba", "quadrupole_coupling_size_MHz": 35.5, "highest_NQR_line_MHz": 18.7}, "Ba3": {"Vzz_1e21_V_per_m2": -2.83, "asymmetry": 0.52, "isotope": "137Ba", "quadrupole_coupling_size_MHz": 16.2, "highest_NQR_line_MHz": 8.44}, "Ba4": {"Vzz_1e21_V_per_m2": -6.2, "asymmetry": 0.57, "isotope": "137Ba", "quadrupole_coupling_size_MHz": 35.4, "highest_NQR_line_MHz": 18.6}, "Cu1": {"Vzz_1e21_V_per_m2": 0.35, "asymmetry": 0.17, "Vzz_axis": "along a", "isotope": "63Cu", "quadrupole_coupling_size_MHz": 1.88, "highest_NQR_line_MHz": 0.945}, "Cu2": {"Vzz_1e21_V_per_m2": 0.55, "asymmetry": 0.59, "Vzz_axis": "at 56° to its shortest bond (to Si)", "isotope": "63Cu", "quadrupole_coupling_size_MHz": 2.91, "highest_NQR_line_MHz": 1.54}, "Si1": {"Vzz_1e21_V_per_m2": 0.35, "asymmetry": 0.55}, "Si2": {"Vzz_1e21_V_per_m2": -3.76, "asymmetry": 0.46}, "Si3": {"Vzz_1e21_V_per_m2": 0.65, "asymmetry": 1.0}, "Si4": {"Vzz_1e21_V_per_m2": 1.0, "asymmetry": 0.2}, "Si5": {"Vzz_1e21_V_per_m2": -4.02, "asymmetry": 0.64}, "Si6": {"Vzz_1e21_V_per_m2": -0.42, "asymmetry": 0.66}, "Si7": {"Vzz_1e21_V_per_m2": -4.13, "asymmetry": 0.5}, "Si8": {"Vzz_1e21_V_per_m2": 1.01, "asymmetry": 0.97}, "Si9": {"Vzz_1e21_V_per_m2": -0.53, "asymmetry": 0.8}, "Si10": {"Vzz_1e21_V_per_m2": -1.31, "asymmetry": 0.61}, "Si11": {"Vzz_1e21_V_per_m2": -0.91, "asymmetry": 0.65}, "Si12": {"Vzz_1e21_V_per_m2": -3.64, "asymmetry": 0.27}, "Si13": {"Vzz_1e21_V_per_m2": -3.45, "asymmetry": 0.15}}}, "ground_state": {"method": "r²SCAN", "program": "dft", "energy_above_hull_meV_per_atom": 0, "magnetic_order": "none"}, "notes_on_the_results": {"notes": ["By Löwdin's projections, Cu1's d orbitals hold 9.70 electrons, and dxy + dx²−y² − (dxz + dyz)/2 − dz² is 0.00, with z along the axis of Vzz; Cu2's d orbitals hold 9.69 electrons, and dxy + dx²−y² − (dxz + dyz)/2 − dz² is 0.00, with z along the axis of Vzz. These counts move charge from anions to cations, so they compare only between sites with like neighbours, and to about 0.03 electron. A positive imbalance makes Vzz more positive, but uneven p orbitals, which aren't counted, often outweigh it.", "At Ba1, Ba2, Ba3, Ba4, Si1, Si2, Si3, Si4, Si5, Si6, Si7, Si8, Si9, Si10, Si11, Si12 and Si13, a coarser mesh of k-points may change the gradient by up to a quarter, or by 0.04 × 10²¹ V/m² where it is small.", "Where the asymmetry is near 1, Vzz's sign and axis say little."]}, "run_times": {"this_property": ["r²SCAN single point with electric field gradients, 2 runs (54 atoms): 23 s (48 k-points) and 82 s (96 k-points) on 16 vCPUs.", "r²SCAN single point (54 atoms, 96 k-points): 2.6 min on 16 vCPUs (Intel Xeon).", "Together these used 70 vCPU-minutes."]}}